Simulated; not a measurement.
{"formula": "NbCo2B", "space_group": "P2_1/c", "property": "surface energy and work function", "of": {"face": "(0 1 0)", "termination": "2 Co, with NbB at 1.10 Å beneath it as cut"}, "method": {"name": "r²SCAN on a slab", "program": "dft", "known_error": "In our r²SCAN tests on four faces of Fe and Ni, work functions were 0.25 to 1.0 eV too low, and Fe's mean surface energy matched measurement; other magnets' are untested."}, "notes": ["The slab was started in the crystal's magnetic order, and no other was tried at the face.", "The surface stress is rough: in our test on one face of a metal, it went from 0.8 to 1.9 N/m with the mesh and the thickness.", "The moments are sizes, for each element's outermost atoms, however deep those lie. Each is within a sphere whose radius is about 0.4 of its atom's shortest bond, so a change in that bond at the face changes the value by that alone.", "The cut breaks 29.7 Nb–Co (2.60 to 2.66 Å), 22.3 Co–Co (2.34 to 2.64 Å), 14.9 Co–B (2.08 to 2.42 Å) and 3.7 Nb–Nb (3.16 Å) bonds per nm², for the two new faces together.", "The slab is bare and stoichiometric. A learned potential (PET-OMat) chose its cut and starting positions, from which r²SCAN relaxed it. A reconstruction may have been missed, and no other thickness was tried.", "The remaining notes are on the crystal's structure and ground state.", "r²SCAN puts the magnetic metals Cr, Fe and Co too low in energy beside many of their compounds, so one that has been made can seem unstable, most of all where that element is among its competing phases.", "r²SCAN can give a metal moments that are too large, or that the real one lacks, and can choose the wrong order."], "structure": {"cell": {"a": 4.594, "b": 6.401, "c": 6.249, "beta": 110.29}, "sites": [["Nb", "4e", 0.1176, 0.2332, 0.0288], ["Co", "4e", 0.2845, 0.5565, 0.8466], ["Co", "4e", 0.3052, 0.5556, 0.3008], ["B", "4e", 0.4481, 0.7236, 0.6136]], "relaxed_in": "r²SCAN", "starting_structure": "a calculated one from the Materials Cloud three-dimensional crystals database, as copied in the data set Massive Atomic Diversity", "slab": {"atoms": 64, "thickness_A": 12.8, "surface_cell": {"a": 6.34, "b": 8.95, "gamma": 108.4}}}, "values": {"surface_energy_J_per_m2": 3.23, "work_function_eV": 4.36, "tensile_surface_stress_averaged_over_directions_N_per_m": 3.7, "outer_atoms_move_out_from_slab_middle_A": {"Co": -0.09}, "moment_within_spheres_of_topmost_atoms_μB": {"Co": 1.38}, "their_moment_within_spheres_in_the_crystal_μB": {"Co": {"least": 0.66, "greatest": 1.26}}}, "ground_state": {"method": "r²SCAN", "program": "dft", "energy_above_hull_meV_per_atom": 47, "magnetic_order": "antiferromagnetic"}, "notes_on_the_results": {"notes": ["Another cut of this face gives 3.2 J/m²."]}, "run_times": {"this_property": ["The learned potential PET-OMat, first guess at the structure, which DFT may not use (32 atoms): 8 s on 4 vCPUs (Intel Xeon).", "The learned potential PET-OMat, screening and relaxations of candidate slabs, 3 runs (at most 96 atoms): from 59 s (1 face) to 3.2 min (8 faces) on 16 vCPUs (AMD EPYC), summing to 5.2 min.", "r²SCAN relaxation in a fixed cell, 5 runs (spin-polarised, cell with vacuum): from 4.8 min (64 atoms, 25 k-points, 6 steps) to 21 min (96 atoms, 20 k-points, 11 steps) on 16 vCPUs (Intel Xeon), summing to 60 min.", "r²SCAN single point, 8 runs (spin-polarised): from 2.8 min (32 atoms, 588 k-points) to 12 min (64 atoms, 49 k-points, cell with vacuum) on 16 vCPUs, summing to 42 min.", "Together these used 29 vCPU-hours.", "These runs were for 5 cuts of its faces together."]}}